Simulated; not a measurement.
{"subject": "Segregation of O as an interstitial to the (101)[010] symmetric tilt boundary of CuAl2 (θ phase)", "series": ["Guests as interstitials at the (101)[010] symmetric tilt boundary of CuAl2 (θ phase), in which the guest changes", "O as an interstitial at the grain boundaries of CuAl2 (θ phase), in which the boundary changes"], "method": "Plane-wave PAW r²SCAN, at a cutoff of 540 eV, with no spin–orbit coupling, zero-point energy or entropy. The periodic cell has 168 sites and one guest for every 0.92 nm² of the boundary, 9.8 Å from its images. Its size is fixed, and its second boundary, whose atoms are held, is 13.3 Å away. The learned potential PET-MAD proposed forms at the boundary from 66 starts. r²SCAN relaxed 8 of those forms, mostly the likeliest to be lowest. The perfect crystal, in a cell of 96 sites, was searched likewise. Throughout, the perfect crystal included, the guest is an added atom. It may prefer another sort of site, which isn't compared here. A guest beside a vacancy wasn't tried, and a large one may lie lower there. Relaxations ran to 0.015 eV/Å, looser than the program's default, on 4 k-points with a Gaussian smearing of 0.25 eV. Each energy is a single point on 23 k-points, at a smearing of 0.15 eV, with a search for lower electronic states, extrapolated to no smearing. In those the program solves a few k-points and interpolates to the rest, which isn't its default, and the search's trials take a coarser mesh. The other cells' meshes are about as dense. The other methods are such single points on r²SCAN's lowest structures, scaled to their own volume of CuAl2: PBEsol (510 eV, lengths × 1.0011) and RPBE (510 eV, lengths × 1.0199). Neighbours are an element's atoms up to 1.25 times as far as its nearest. A Bader charge is left out where the program warned that the basins are ill-defined. A segregation energy is a form's energy less that of the guest's lowest form in the perfect crystal, so a negative one means that the boundary binds it. Whether the guest would dissolve or precipitate isn't tested.", "known_errors": "In our tests on 6 cases in conducting compounds, twice the area moved the lowest segregation energy by 0.03 eV on average (3% of the mean size, and at most 0.05 eV), and the change in the work of separation by 0.02 eV on average (2% of the mean size, and at most 0.03 eV). Harder searches on other potentials found a form over 0.05 eV lower, in the bulk or at the boundary, in 1 of 20 random cases, and on the faces in 1 of 20. The wider cells were of NiAl, RuAl and TiN, the searches were in those, ZrN and TaN, and neither had a silicide or an antisite. An added guest in a conducting compound has many forms. ", "lab_check": "Too few measurements could be compared to pass or fail our segregation energies in conducting compounds. Against the only one, a loosely measured free energy in NiAl, r²SCAN bound the guest too strongly, by 438% of the measured size.", "clean_boundary": {"method": "r²SCAN", "crystal": "θ phase", "disorientation_deg": 77.37, "energy_J_m2": 0.232, "excess_volume_A": 0.16, "work_of_separation_J_m2": 2.21, "roomiest_hole_radius_A": 1.97, "roomiest_hole_radius_in_the_bulk_A": 1.85, "repeat_in_coincidence_cells": 1, "found_by": "A search of 2,770 trials on interatomic potentials, ranked by the learned PET-MAD, varied the grains' slide, the boundary's number of atoms and its repeat, at the crystal's composition. r²SCAN relaxed the lowest candidates, and this is the lowest of those that ended soundly, or the simplest that ties with it. Another form lies within 3% of its energy."}, "in_the_perfect_crystal": [{"form": "interstitial", "r²SCAN": {"nearest_site_of_the_clean_cell_A": 1.81, "guest_to_neighbours_A": {"Al": [1.92, 1.92, 1.92, 1.92]}, "guest_Voronoi_volume_A3": 10.5, "largest_move_of_the_host_A": 0.2}}], "at_the_boundary": [{"form": "interstitial, on the plane", "such_places_per_nm2": 4.34, "r²SCAN": {"nearest_site_of_the_clean_cell_A": 1.59, "guest_to_neighbours_A": {"Al": [1.84, 1.92, 1.93, 2.02]}, "guest_Voronoi_volume_A3": 11.0, "largest_move_of_the_host_A": 0.25, "guest_Bader_charge_e": -1.88, "segregation_energy_eV": -0.54}}, {"form": "interstitial, 3.8 Å from the plane", "such_places_per_nm2": 8.67, "r²SCAN": {"nearest_site_of_the_clean_cell_A": 1.74, "guest_to_neighbours_A": {"Al": [1.9, 1.91, 1.92, 1.92]}, "guest_Voronoi_volume_A3": 10.5, "largest_move_of_the_host_A": 0.31, "segregation_energy_eV": 0.12}}, {"form": "interstitial, 2.0 Å from the plane", "such_places_per_nm2": 8.67, "r²SCAN": {"nearest_site_of_the_clean_cell_A": 1.74, "guest_to_neighbours_A": {"Al": [1.87, 1.87, 1.94, 2.03]}, "guest_Voronoi_volume_A3": 10.6, "largest_move_of_the_host_A": 0.27, "segregation_energy_eV": 0.14}}, {"form": "interstitial, 2.3 Å from the plane", "such_places_per_nm2": 8.67, "r²SCAN": {"nearest_site_of_the_clean_cell_A": 1.48, "guest_to_neighbours_A": {"Al": [1.77, 1.77, 1.87]}, "guest_Voronoi_volume_A3": 12.4, "largest_move_of_the_host_A": 0.74, "guest_Bader_charge_e": -1.83, "segregation_energy_eV": 0.5}}, {"form": "interstitial, 1.2 Å from the plane", "such_places_per_nm2": 8.67, "r²SCAN": {"nearest_site_of_the_clean_cell_A": 1.67, "guest_to_neighbours_A": {"Al": [1.88, 1.92, 1.94, 2.04]}, "guest_Voronoi_volume_A3": 10.8, "largest_move_of_the_host_A": 0.29, "guest_Bader_charge_e": -1.9, "segregation_energy_eV": 0.9}}], "lowest_form": {"segregation_energy_eV": {"r²SCAN": -0.54, "PBEsol": -0.51, "RPBE": -0.51}, "agreement": "The methods agree on the sign. In r²SCAN, PBEsol and RPBE the boundary binds the guest. They span 0.03 eV, or 6% of the largest."}, "cohesion": {"method": "The cell is parted at the weakest cut that was found for the clean boundary (others may be as weak) by 13 Å of vacuum, with a dipole correction, and relaxed. The change in the work of separation is the guest's energy on the faces less that in its lowest form at the boundary (Rice and Wang's measure), so a positive one strengthens it and a negative one embrittles it. This is ideal brittle parting, with no plasticity, and it matters only as far as the guest gathers there. r²SCAN relaxed 5 of the potential's forms on the faces.", "lab_check": "Too few measurements could be compared to pass or fail our changes to cohesion in conducting compounds. r²SCAN had the right sign for 0 of 2 guests that mechanical tests find to strengthen NiAl's boundaries, or for 2 of 2 with the guest left where the cut finds it. No other compound was checked.", "with_the_guest_in_its_lowest_form_on_or_just_under_either_face": {"form": "added, 0.3 Å beneath the outermost plane of a face that ends in Al and Cu", "r²SCAN": {"guest_to_neighbours_A": {"Al": [1.79, 1.83, 1.87]}, "largest_move_of_the_host_A": 0.86, "guest_Bader_charge_e": -1.81, "change_in_work_function_eV": -0.05, "segregation_energy_eV": -0.1}, "change_in_work_of_separation_eV_per_guest": {"r²SCAN": 0.44, "PBEsol": 0.3, "RPBE": 0.24}, "at_this_coverage": {"r²SCAN": {"J_m2": 0.08, "percent_of_the_clean_work": 3.5}}, "agreement": "The methods agree on the sign. In r²SCAN, PBEsol and RPBE it raises the work of separation of the boundary. They span 0.20 eV, or 45% of the largest."}, "with_the_guest_left_where_that_cut_finds_it": {"form": "added, 0.3 Å beneath the outermost plane of a face that ends in Al and Cu, though open to the vacuum", "r²SCAN": {"guest_to_neighbours_A": {"Al": [1.78, 1.82, 1.86]}, "largest_move_of_the_host_A": 0.5, "guest_Bader_charge_e": -1.83, "change_in_work_function_eV": -0.07, "segregation_energy_eV": -0.09}, "change_in_work_of_separation_eV_per_guest": {"r²SCAN": 0.46, "PBEsol": 0.35, "RPBE": 0.27}, "at_this_coverage": {"r²SCAN": {"J_m2": 0.08, "percent_of_the_clean_work": 3.6}}, "agreement": "The methods agree on the sign. In r²SCAN, PBEsol and RPBE it raises the work of this parting, which isn't the easiest. They span 0.19 eV, or 41% of the largest."}}, "structure": {"about": "The lowest form at the boundary, relaxed in r²SCAN, in Å, from the guest outwards. The boundary is normal to z.", "cell": [[9.002, -3.842, 0.0], [6.001, 7.685, 0.0], [0.0, 0.0, 26.559]], "atoms": "O 0.00 0.00 0.00; Al -1.25 -1.35 0.01; Al 1.06 0.39 1.56; Al 1.06 0.39 -1.56; Al -1.00 1.76 0.00; Cu 3.06 0.41 0.00; Cu -3.08 0.41 0.00; Al 2.17 -2.23 -0.01; Al 1.98 2.69 0.00; Cu 0.04 2.71 1.95; Cu 0.04 2.71 -1.96; Al -2.12 1.20 2.37; Al -2.12 1.20 -2.37; Cu 0.00 -3.44 0.00; Al 0.93 -2.67 2.35; Al 0.93 -2.67 -2.37; Cu -2.94 -1.15 -1.96; Cu -2.94 -1.15 1.95; Cu 3.03 -1.14 1.95; Cu 3.03 -1.14 -1.96; Al -0.95 -1.19 3.51; Al -0.95 -1.18 -3.52; Cu 0.02 1.15 3.77; Cu 0.02 1.15 -3.78; Cu -0.03 4.23 0.00; Al -2.05 -3.56 -1.59; Al -2.05 -3.56 1.59; Al -4.03 -2.04 0.00; Al 2.07 -0.33 4.18; Al 2.07 -0.33 -4.19; Al 3.94 1.18 2.36; Al 3.94 1.17 -2.37; Al 2.06 2.68 3.49; Al 2.06 2.68 -3.50; Al -2.04 4.14 1.59; Al -2.04 4.15 -1.59; Al 4.97 -1.18 0.01; Al -5.03 0.30 -1.64; Al -5.03 0.29 1.63; Cu 0.06 -4.99 1.97; Cu 0.07 -4.99 -1.97; Al 5.07 1.79 -0.01; Al 1.94 -5.05 0.02; Al -0.94 3.51 4.17; Cu -2.99 -2.67 3.82; Al -0.94 3.51 -4.18; Cu -2.99 -2.68 -3.83; Cu 3.02 -2.67 3.83; Cu 3.02 -2.67 -3.84; Cu 0.02 -0.32 5.69; Cu 0.02 -0.32 -5.70; Al -3.94 -0.33 4.19; Al -3.93 -0.33 -4.20; Al -2.02 1.17 5.36; Al -2.02 1.17 -5.37; Al -0.95 -4.17 4.17; Al -0.94 -4.17 -4.18; Al 0.97 -2.67 5.37; Al 0.97 -2.67 -5.38; Al -5.09 -2.67 2.38; Al -5.09 -2.67 -2.39; Al 5.04 -1.15 3.50; Al 5.04 -1.15 -3.52; Al 0.96 2.01 6.03; Al 0.96 2.01 -6.03; Al 2.05 -5.00 3.51; Al 2.05 -5.00 -3.53; Al -2.03 -1.83 6.04; Al -2.03 -1.83 -6.05; Al 3.98 1.17 5.37; Al 3.98 1.17 -5.38; Cu 6.02 1.17 3.82; Cu 6.02 1.17 -3.83; Cu -2.98 3.52 5.70; Cu -2.98 3.52 -5.71; Cu 3.01 3.51 5.70; Cu 3.01 3.51 -5.71; Al 3.98 -1.83 6.04; Al 3.97 -1.82 -6.06; Al 2.05 -0.33 7.23; Al 2.06 -0.33 -7.24; Cu 0.01 -1.83 7.57; Cu 0.01 -1.83 -7.58; Al -5.03 -2.67 5.37; Al -5.03 -2.68 -5.38; Al -0.95 0.52 7.90; Al -0.94 0.52 -7.91; Al -0.94 3.51 7.23; Al -0.94 3.51 -7.25; Al -3.94 -0.33 7.23; Al -3.94 -0.33 -7.25; Cu -5.99 -0.32 5.71; Cu -5.98 -0.32 -5.72; Cu -2.99 2.01 7.57; Cu 3.01 2.01 7.58; Cu -2.99 2.01 -7.59; Al -0.95 -4.17 7.24; Cu 3.01 2.01 -7.59; Al -0.95 -4.17 -7.25; Al 2.05 -3.32 7.91; Al 2.05 -3.32 -7.92; Al 0.96 2.01 9.10; Al 0.96 2.01 -9.11; Al 5.05 0.52 7.91; Al 5.06 0.52 -7.92; Al 6.97 2.02 6.04; Al -3.95 -3.33 7.91; Al 6.97 2.02 -6.06; Al -3.95 -3.33 -7.92; Al -2.03 -1.83 9.09; Al -2.04 -1.83 -9.11; Cu -5.99 -1.83 7.58; Cu -5.99 -1.83 -7.59; Al 0.97 -0.99 9.77; Al 0.97 -0.99 -9.78; Cu -2.99 0.52 9.46; Cu 3.01 0.52 9.46; Cu -2.99 0.52 -9.47; Cu 3.01 0.52 -9.47; Cu 0.00 -3.32 9.46; Cu 0.01 -3.32 -9.47; Al 3.97 -1.83 9.10; Al 3.97 -1.83 -9.11; Al -2.03 2.85 9.77; Al -2.03 2.85 -9.78; Cu 0.01 4.36 9.46; Cu 0.01 4.36 -9.48; Al 3.97 2.85 9.77; Al 3.97 2.85 -9.78; Al -0.89 0.52 10.91; Al -0.89 0.52 -10.92; Al -5.03 -0.99 9.77; Al -5.03 -0.99 -9.78; Al 2.11 -3.33 10.91; Al 2.11 -3.32 -10.92; Al 6.97 2.01 9.10; Al 6.96 2.01 -9.11; Cu -0.03 2.83 11.32; Cu -0.03 2.83 -11.33; Cu 2.97 -1.02 11.32; Cu -3.03 -1.02 11.32; Cu 2.97 -1.02 -11.33; Cu -3.03 -1.02 -11.33; Al 2.07 1.38 11.70; Al 2.07 1.38 -11.72; Al -0.93 -2.46 11.70; Al -0.93 -2.46 -11.72; Al -3.90 -3.33 10.91; Al 5.11 0.51 10.91; Al -3.90 -3.33 -10.92; Al 5.11 0.52 -10.92; Cu -0.03 -4.86 11.32; Cu -0.03 -4.86 -11.33; Al -3.93 1.38 11.70; Al -3.93 1.38 -11.72; Al -0.93 5.22 11.70; Al -0.93 5.22 -11.72; Cu 0.05 1.28 13.27; Al 1.08 -0.97 13.27; Al -1.99 -0.10 13.27; Al -1.92 2.87 13.27; Al 1.01 3.74 13.27; Cu -2.95 -2.56 13.27; Cu 3.05 -2.56 13.27; Al 4.01 -0.10 13.27; Al 1.01 -3.94 13.27; Al 4.08 2.87 13.27; Al -4.92 -0.97 13.27; Cu 6.05 1.28 13.27"}, "run_times": ["relaxations with the learned potential PET-MAD, which propose the guest's sites, 3 runs (96 to 168 atoms): 169 to 509 s each on 16 vCPUs (AMD EPYC).", "r²SCAN relaxation, 13 runs (96 to 169 atoms): 90 to 521 s each on 8 vCPUs (AMD EPYC).", "r²SCAN single point, with a search for lower electronic states, in the DFT code, 2 runs (96 to 97 atoms): 303 to 489 s each on 8 vCPUs (AMD EPYC).", "PBEsol stresses of the perfect crystal, for its lattice, in the DFT code (6 atoms): 51 s on 16 vCPUs (AMD EPYC).", "PBEsol single point, with a search for lower electronic states, in the DFT code, 2 runs (96 to 97 atoms): 140 to 204 s each on 8 vCPUs (AMD EPYC).", "RPBE stresses of the perfect crystal, for its lattice, in the DFT code (6 atoms): 49 s on 16 vCPUs (AMD EPYC).", "RPBE single point, with a search for lower electronic states, in the DFT code, 2 runs (96 to 97 atoms): 136 to 281 s each on 8 vCPUs (AMD EPYC).", "r²SCAN single point, with a search for lower electronic states, in the DFT code, 7 runs (168 to 169 atoms): 33 to 55 s each on one H200.", "r²SCAN single point, with a search for lower electronic states, in the DFT code, 2 runs (169 atoms): 36 to 52 s each on one H100.", "PBEsol single point, with a search for lower electronic states, in the DFT code, 4 runs (168 to 169 atoms): 20 to 35 s each on one H200.", "RPBE single point, with a search for lower electronic states, in the DFT code, 2 runs (169 atoms): 30 to 47 s each on one H100.", "RPBE single point, with a search for lower electronic states, in the DFT code, 3 runs (168 to 169 atoms): 20 to 33 s each on one H200.", "r²SCAN relaxation, 2 runs (168 atoms): 12 to 15 s each on one H100.", "r²SCAN relaxation, 8 runs (168 to 169 atoms): 13 to 21 s each on one H200.", "PBEsol single point, with a search for lower electronic states, in the DFT code (169 atoms): 33 s on one H100."]}